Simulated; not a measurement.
{"formula": "CaTi2O5", "space_group": "Pbam", "property": "Seebeck coefficient against doping and temperature", "of": {"carriers": "electrons"}, "method": {"name": "Boltzmann equation at a constant relaxation time, on HSE06's bands with spin–orbit coupling, as our own script fitted them to its levels and r²SCAN's", "program": "The DFT code and BoltzTraP2 26.3.1", "known_error": "In our only tests with gaps over 1 eV in r²SCAN, on three oxides and TiCoSb, whose gaps reach 2.2 eV, it fell short of all 14 measured coefficients, typically by a third. Our checks add no k-points between the lines that a note describes, so a value can occasionally be off by several times what they show, above all where many bands cross near an edge, as in a supercell."}, "notes": ["Each mass is that of one parabolic band with as many electrons and the same conductivity or Seebeck coefficient.", "While one sign of carrier conducts, the coefficient depends on how the relaxation time changes with energy, and not on its length. The second set of values has scattering in proportion to the density of states, which in doped crystals missed measurements by more, nearly always falling short, and sometimes had the wrong sign.", "The highest power factor is sought among the dopings of 10¹⁷ to 10²¹ per cm³ that give the coefficient the carriers' own sign, and leave the Fermi level within 0.5 eV of the gap.", "Doping only moves the Fermi level in the static crystal's bands, which is crude at 10²¹ per cm³. Phonon drag and polarons are left out, and whether the crystal can be so doped or so heated isn't calculated.", "The remaining notes are on the crystal's structure and ground state.", "In a wide-gap oxide of Ti, V, Nb, Ta, Mo or W, the gap in r²SCAN is typically 0 to 15% below the measured edge of absorption, by our tests."], "caution": "Some of these results are doubtful; see the notes after them.", "structure": {"cell": {"a": 7.559, "b": 8.531, "c": 5.854}, "sites": [["Ca", "4g", 0.1362, 0.3353, 0], ["Ti", "4e", 0, 0, 0.2407], ["Ti", "4h", 0.1152, 0.6424, 0.5], ["O", "4f", 0, 0.5, 0.2871], ["O", "4g", 0.1566, 0.0564, 0], ["O", "4h", 0.1585, 0.0742, 0.5], ["O", "8i", 0.1046, 0.7946, 0.2606]], "relaxed_in": "r²SCAN", "starting_structure": "a guess, made by putting other elements into another crystal's structure, and relaxing or resizing it with learned potentials"}, "values": {"net_doping_per_cm3": [1e+18, 1e+19, 1e+20, 1e+21], "seebeck_coefficient_microvolt_per_K": {"300 K": [-653, -455, -267, -114], "600 K": [-744, -545, -348, -156], "900 K": [-775, -576, -378, -179]}, "seebeck_coefficient_with_scattering_by_density_of_states_microvolt_per_K": {"300 K": [-564, -367, -182, -91], "600 K": [-701, -503, -310, -152], "900 K": [-757, -559, -362, -176]}, "seebeck_coefficient_by_axis_microvolt_per_K": {"a": {"300 K": [-594, -397, -203, -23], "600 K": [-663, -465, -266, -68], "900 K": [-714, -515, -318, -133]}, "b": {"300 K": [-574, -376, -182, 5], "600 K": [-649, -451, -253, null], "900 K": [-746, -548, -354, null]}, "c": {"300 K": [-666, -468, -280, -121], "600 K": [-752, -553, -356, -160], "900 K": [-778, -579, -381, -179]}}, "conductivity_over_relaxation_time_1e18_per_ohm_m_s": {"300 K": [0.014, 0.14, 1.3, 11], "600 K": [0.011, 0.11, 1.1, 10], "900 K": [0.0097, 0.097, 0.96, 9.0]}, "conductivity_over_relaxation_time_by_axis_1e18_per_ohm_m_s": {"a": {"300 K": [0.0035, 0.034, 0.31, 1.3], "600 K": [0.0015, 0.015, 0.15, 0.85], "900 K": [0.00096, 0.0095, 0.092, 0.65]}, "b": {"300 K": [0.0031, 0.031, 0.26, 0.85], "600 K": [0.0012, 0.012, 0.11, null], "900 K": [0.00075, 0.0075, 0.072, null]}, "c": {"300 K": [0.035, 0.35, 3.4, 31], "600 K": [0.031, 0.31, 3.0, 29], "900 K": [0.027, 0.27, 2.7, 26]}}, "fermi_level_above_the_conduction_band_bottom_eV": {"300 K": [-0.12, -0.06, 0.0, 0.09], "600 K": [-0.32, -0.2, -0.08, 0.06], "900 K": [-0.53, -0.35, -0.17, 0.03]}, "conductivity_mass_in_electron_masses": {"300 K": [2.0, 2.1, 2.1, 2.5], "600 K": [2.5, 2.5, 2.6, 2.8], "900 K": [2.9, 2.9, 2.9, 3.1]}, "seebeck_mass_in_electron_masses": {"300 K": [3.4, 3.5, 3.6, 4.2], "600 K": [3.5, 3.5, 3.5, 3.2], "900 K": [2.9, 2.9, 2.9, 2.7]}, "highest_power_factor_over_relaxation_time_1e10_W_per_m_K2_s": {"300 K": 15, "600 K": 25, "900 K": 29}, "doping_at_that_power_factor_per_cm3": {"300 K": 7e+20, "600 K": 8e+20, "900 K": 9e+20}, "seebeck_coefficient_at_that_power_factor_microvolt_per_K": {"300 K": -138, "600 K": -178, "900 K": -189}, "gap_of_these_bands_eV": 4.29}, "ground_state": {"method": "r²SCAN", "program": "dft", "energy_above_hull_meV_per_atom": 0, "magnetic_order": "none"}, "notes_on_the_results": {"notes": ["The bands are r²SCAN's, corrected by a fit to HSE06's own levels at 36 k-points. Near the edges the fit misses a point that is left out of it by about 5 meV, on average.", "The bands have a gap of 4.29 eV, against a gap of 3.10 eV in r²SCAN with spin–orbit coupling.", "Within 0.3 eV of their bottom, the conduction bands have minima at Γ (one valley) and at the zone-boundary point k = (0, 0.5, 0) (one valley, 0.08 eV higher). Here k is in the reciprocal axes of the conventional cell. Valleys with a barrier of under 15 meV between them count as one. Where two bands cross, the interpolation can make the crossing look like a valley.", "The sums count the calculated bands' states within 1.2 eV of the band edges, with BoltzTraP2's limit on the Fermi function's argument (fd._FD_XMAX) set to 60. For the second set, our script finds the mean squared velocity at each energy in bins of 0.005 meV, on up to eight randomly shifted k-meshes.", "BoltzTraP2 interpolated the bands from 343 k-points that symmetry leaves distinct, and misses further points near the edges by about 2 meV. The crystal's lattice planes lie up to 8.5 Å apart, so each k-point near a band edge was put on a line of 12 across the zone, at right angles to those planes. As a check, the sums were repeated with lines of half as many, and with a Fourier series that is smoother from one line to the next, each time with other random shifts. That changes the given tables of Seebeck coefficients and conductivities by 2% or less, with a coefficient's size taken as at least 86 μV/K and at most 500. The values along an axis are null wherever it conducts under 2% as well as the best, since the fit's errors of a few meV can exceed the bands' own dispersion along it.", "The values without an axis are for grains of all orientations side by side. It can conduct under 5% as well along a and along b as it does at best, so the coefficient there is of little use."]}, "run_times": {"this_property": ["r²SCAN+SOC single point with band energies, 5 runs (32 atoms, 24 k-points): from 24 s (bands at 6 k-points) to 70 s (bands at 56 k-points) on 16 vCPUs (AMD EPYC), summing to 4.0 min.", "Gaussian-process model of a hybrid's correction to the bands, 3 runs: 2 s each on 4 vCPUs (AMD EPYC), summing to 6 s.", "HSE06+SOC single point with band energies, 5 runs (32 atoms, 12 k-points, bands at 6 k-points, light settings): 90 s to 1.8 min each on 32 vCPUs (AMD EPYC), summing to 8.2 min.", "r²SCAN+SOC single point with band energies, 4 runs (32 atoms, 24 k-points): from 94 s to 3.5 min (both of those: bands at 57 k-points) on 16 vCPUs (Intel Xeon), summing to 9.2 min.", "BoltzTraP2, band interpolation and Boltzmann transport, 3 runs (32 atoms, 31 bands): from 38 s to 45 s (both of those: 343 irreducible k-points) on 4 vCPUs (AMD EPYC), summing to 2.1 min.", "BoltzTraP2, band interpolation and search for valleys (32 atoms, 31 bands, 123 irreducible k-points): 2 s on 4 vCPUs (AMD EPYC).", "Together these used 8.1 vCPU-hours."]}}